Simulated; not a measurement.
{"formula": "Cs2ZnBr4", "space_group": "Pnma", "property": "surface energy and band edges", "of": {"face": "(1 0 0)", "termination": "Cs, with 2 Br at 0.31 Å, Br at 0.52 Å, Zn at 1.25 Å and Cs at 3.41 Å beneath it as cut"}, "method": {"name": "r²SCAN+rVV10 on a slab, with HSE06 for the band edges that are marked so", "program": "dft", "known_error": "In our tests on ten faces, ionisation energies were on average 0.4 eV off in HSE06 and 0.8 in r²SCAN, and up to 1.1 and 1.7 too low (MgO), and seven faces' affinities 0.3 and 0.4 eV off on average, and up to 0.9 and 1.2; the surface energy is untested."}, "notes": ["The band edges are the crystal's own, and leave out the face's states in the gap.", "The cut isn't flat, but goes round some atoms.", "The cut breaks 23.7 Cs–Br (3.60 to 4.26 Å) bonds per nm², for the two new faces together.", "The slab is bare and stoichiometric. A learned potential (PET-OMat) chose its cut and starting positions, from which r²SCAN+rVV10 relaxed it, with its middle held. A reconstruction may have been missed.", "The remaining notes are on the crystal's structure and ground state.", "The gap of a halide in r²SCAN+rVV10 is typically 25 to 35% too narrow, by our tests."], "values": {"surface_energy_J_per_m2": 0.29, "ionisation_energy_eV": 6.6, "electron_affinity_eV": 2.11, "ionisation_energy_hse06_eV": 7.08, "electron_affinity_hse06_eV": 1.92, "gap_at_face_eV": 3.88, "filled_surface_states_above_valence_top_eV": 0.61, "tensile_surface_stress_averaged_over_directions_N_per_m": 0.1, "outer_atoms_move_out_from_slab_middle_A": {"Cs": 0.01}}, "structure": {"cell": {"a": 10.167, "b": 7.628, "c": 13.268}, "sites": [["Cs", "4c", 0.0264, 0.25, 0.1657], ["Cs", "4c", 0.3623, 0.25, 0.8971], ["Zn", "4c", 0.2609, 0.25, 0.5789], ["Br", "4c", 0.1889, 0.25, 0.4065], ["Br", "4c", 0.4953, 0.25, 0.6062], ["Br", "8d", 0.1681, -0.0067, 0.6543]], "relaxed_in": "r²SCAN+rVV10", "starting_structure": "a measured one from the Crystallography Open Database", "slab": {"atoms": 84, "thickness_A": 30.5, "surface_cell": {"a": 7.63, "b": 13.27, "gamma": 90.0}}}, "ground_state": {"method": "r²SCAN+rVV10", "program": "dft", "energy_above_hull_meV_per_atom": 0, "magnetic_order": "none"}, "notes_on_the_results": {"notes": ["Another cut of this face gives 0.23 J/m²."]}, "run_times": {"this_property": ["The learned potential PET-OMat, first guess at the structure, which DFT may not use (28 atoms): 13 s on 4 vCPUs (AMD EPYC).", "The learned potential PET-OMat, screening and relaxations of candidate slabs, 4 runs: from 1.7 min (at most 128 atoms, 1 face) to 9.8 min (at most 128 atoms, 12 faces) on 16 vCPUs (AMD EPYC), summing to 18 min.", "r²SCAN+rVV10 relaxation in a fixed cell, 8 runs (cell with vacuum): from 28 s (28 atoms, 6 k-points, 4 steps) to 3.0 min (84 atoms, 6 k-points, 5 steps) on 16 vCPUs, summing to 12 min.", "r²SCAN+rVV10 single point, 4 runs (28 atoms): from 37 s (12 k-points) to 60 s (6 k-points, cell with vacuum) on 4 vCPUs (Intel Xeon), summing to 2.9 min.", "r²SCAN+rVV10 single point, 11 runs: from 16 s (28 atoms, 18 k-points) to 1.7 min (84 atoms, 4 k-points, cell with vacuum) on 16 vCPUs, summing to 8.2 min.", "r²SCAN+rVV10 single point with band energies, 4 runs (cell with vacuum): from 2.4 min (56 atoms, 6 k-points, bands at 14 k-points) to 4.8 min (84 atoms, 6 k-points, bands at 14 k-points) on 16 vCPUs (Intel Xeon), summing to 15 min.", "r²SCAN+rVV10 single point with band energies (28 atoms, 8 k-points, bands at 1 k-point): 22 s on 4 vCPUs (Intel Xeon).", "HSE06 single point with band energies (28 atoms, 4 k-points, bands at 1 k-point): 20 s on 32 vCPUs (Intel Xeon).", "HSE06 single point, 4 runs (cell with vacuum): from 57 s (28 atoms, 4 k-points) to 2.6 min (56 atoms, 2 k-points) on 16 vCPUs, summing to 6.8 min.", "Together these used 17 vCPU-hours.", "These runs were for 4 cuts of its faces together."]}}